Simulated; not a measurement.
{"formula": "Pd2CuAu3", "space_group": "Cmmm", "property": "electric field gradients and quadrupole couplings", "method": {"name": "r²SCAN", "program": "our DFT code", "known_error": "These runs use's own PAW data, which differ from the ground state's."}, "notes": ["The gradients are for atoms at rest. Vzz is the tensor's principal value of largest size. A coupling is the size of eQVzz/h, for the isotope's tabulated quadrupole moment Q (Stone, IAEA, INDC(NDS)-0833, 2021). A site's number counts its element's sites in the structure's order.", "Spin–orbit coupling is left out, which can move the gradients at and beside Au. In our tests it moved some heavy elements' by next to nothing, and Bi's in Bi₂Se₃ by over half."], "caution": "Some of these results are doubtful; see the notes after them.", "structure": {"cell": {"a": 4.047, "b": 12.139, "c": 7.644}, "sites": [["Pd", "2a", 0, 0, 0], ["Pd", "2d", 0, 0, 0.5], ["Pd", "4i", 0, 0.3329, 0], ["Cu", "4j", 0, 0.3354, 0.5], ["Au", "4l", 0, 0.5, 0.2542], ["Au", "8n", 0, 0.1692, 0.2613]], "relaxed_in": "r²SCAN", "starting_structure": "a calculated one from the Alexandria database"}, "values": {"sites": {"Pd1": {"Vzz_1e21_V_per_m2": null}, "Pd2": {"Vzz_1e21_V_per_m2": -2.14, "asymmetry": 0.18, "isotope": "105Pd", "quadrupole_coupling_size_MHz": 34.1, "highest_NQR_line_MHz": 10.2}, "Pd3": {"Vzz_1e21_V_per_m2": null}, "Cu": {"Vzz_1e21_V_per_m2": -0.3, "asymmetry": 0.57, "isotope": "63Cu", "quadrupole_coupling_size_MHz": 1.58, "highest_NQR_line_MHz": 0.83}, "Au1": {"Vzz_1e21_V_per_m2": -3.59, "asymmetry": 0.9, "Vzz_axis": "along a", "isotope": "197Au", "quadrupole_coupling_size_MHz": 47.5, "highest_NQR_line_MHz": 26.8}, "Au2": {"Vzz_1e21_V_per_m2": -4.52, "asymmetry": 0.72, "Vzz_axis": "at 68° to its shortest bond (to Cu)", "isotope": "197Au", "quadrupole_coupling_size_MHz": 59.7, "highest_NQR_line_MHz": 32.4}}}, "ground_state": {"method": "r²SCAN", "program": "our DFT code", "energy_above_hull_meV_per_atom": 20, "magnetic_order": "none"}, "notes_on_the_results": {"notes": ["In 10²¹ V/m², Vzz comes out as +0.5 (asymmetry 0.75) at Pd1 and −0.29 (asymmetry 0.02) at Pd3. That isn't given as a value, since it changes much with the k-points.", "At Au1, a coarser mesh of k-points changes the gradient by 9%.", "At Au2, a coarser mesh of k-points changes the gradient by 7%.", "By Löwdin's projections in our DFT code, Au1's d orbitals hold 9.74 electrons, and dxy + dx²−y² − (dxz + dyz)/2 − dz² is +0.01, with z along the axis of Vzz; Au2's d orbitals hold 9.74 electrons, and dxy + dx²−y² − (dxz + dyz)/2 − dz² is +0.01, with z along the axis of Vzz. These counts move charge from anions to cations, so they compare only between sites with like neighbours, and to about 0.03 electron. A positive imbalance makes Vzz more positive, but uneven p orbitals, which aren't counted, often outweigh it.", "The gradient at Pd2 is what is left of large parts that cancel. In our repeats of gradients over 0.3 × 10²¹ V/m² that passed our other checks, our DFT code's and VASP's sizes differed by over a quarter at 3 of 36 sites of Pd.", "The gradient at Au1 and Au2 is less sure than the known error says. Those of linear gold(I) were 11 to 38% too small, and those of square-planar gold(III) up to 1.9 mm/s off, most of all where the measured one is near zero.", "At Pd2 and Cu, a coarser mesh of k-points may change the gradient by up to a quarter, or by 0.04 × 10²¹ V/m² where it is small.", "Where the asymmetry is near 1, Vzz's sign and axis say little."]}, "run_times": {"this_property": ["Our DFT code, r²SCAN single point with electric field gradients (12 atoms, 1,120 k-points): 1.7 min on 4 vCPUs (Intel Xeon).", "Our DFT code, r²SCAN single point with electric field gradients on a coarser k-mesh as a check (12 atoms, 480 k-points): 69 s on 4 vCPUs (Intel Xeon).", "Our DFT code, r²SCAN single point (12 atoms, 480 k-points): 26 s on 16 vCPUs (Intel Xeon).", "Together these used 18 vCPU-minutes."]}}